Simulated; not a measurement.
{"formula": "TaAlSi", "space_group": "Fdd2", "property": "relaxed structure and formation energy", "method": {"name": "r²SCAN", "program": "dft", "known_error": "On alloys and other crystals with few anions or none in our tests, it missed measured formation enthalpies by 0.05 eV per atom and volumes by 1.5% on average. Its competing phases and elements may have used any of our builds. Put on one zero, their energies agreed within 0.13 meV per atom in nine of ten, but about one magnetic run in fifty ended in another state."}, "notes": ["A learned potential took the relaxation's first steps, and DFT finished it. No distortion of lower symmetry was looked for, except any that an order of spins or orbitals brings, so the crystal may be unstable against one.", "The values with spin–orbit coupling rest on a further run, with no atom moved. All the others leave it out.", "The hull is built from a list of measured and predicted phases of these elements, in the same method. Most of those were relaxed by a learned potential and then loosely by DFT, which in a few left the potential's cell as it was.", "In our tests the cohesive energies of 22 transition metals missed by 0.4 eV per atom on average, and a compound carries its elements' errors in proportion.", "The states at the Fermi level are averaged over about 0.1 eV.", "The formation energy is relative to bcc Ta, fcc Al and diamond Si."], "structure": {"cell": {"a": 4.964, "b": 8.835, "c": 8.396}, "sites": [["Ta", "8a", 0, 0, 0], ["Al", "8a", 0, 0, 0.341], ["Si", "8a", 0, 0, 0.6679]], "relaxed_in": "r²SCAN", "before_relaxation": {"source": "a calculated one from the Alexandria database", "space_group": "Fdd2", "cell": {"a": 4.992, "b": 8.884, "c": 8.433}, "sites": [["Ta", "8a", 0, 0, 0], ["Al", "8a", 0, 0, 0.341], ["Si", "8a", 0, 0, 0.6683]]}}, "values": {"formation_energy_eV_per_atom": -0.377, "energy_above_hull_meV_per_atom": 69, "cohesive_energy_eV_per_atom": 5.78, "band_gap_eV": 0.0, "states_at_fermi_level_per_eV_per_atom": 0.29, "unenhanced_sommerfeld_coefficient_mJ_per_K2_per_mol_of_atoms": 0.67, "density_g_per_cm3": 8.51, "volume_Å3_per_atom": 15.34, "magnetic_order": "none", "formation_energy_with_spin_orbit_eV_per_atom": -0.379, "band_gap_with_spin_orbit_eV": 0.0, "states_at_fermi_level_with_spin_orbit_per_eV_per_atom": 0.28, "dimensions_of_bonding": 3, "is_polar": true, "nearest_neighbours_Å": {"Al–Si": 2.61, "Ta–Si": 2.63}, "neighbours": {"Ta": "5 Si (2 at 2.63, 1 at 2.79 and 2 at 2.85 Å), 5 Al (2 at 2.65, 2 at 2.82 and 1 at 2.86 Å) and 4 Ta at 3.29 Å", "Al": "5 Si (2 at 2.61, 1 at 2.74 and 2 at 2.88 Å) and 5 Ta (2 at 2.65, 2 at 2.82 and 1 at 2.86 Å)", "Si": "5 Al (2 at 2.61, 1 at 2.74 and 2 at 2.88 Å) and 5 Ta (2 at 2.63, 1 at 2.79 and 2 at 2.85 Å)"}, "shortest_distances_of_other_pairs_Å": {"Al–Al": 3.29, "Si–Si": 3.29}, "lowest_mixture_of_other_formulas": [{"formula": "TaAl3", "space_group": "I4/mmm", "share_of_atoms": 0.444, "formation_energy_eV_per_atom": -0.369, "structure_is_from": "the Materials Project"}, {"formula": "TaSi2", "space_group": "P6_422", "share_of_atoms": 0.429, "formation_energy_eV_per_atom": -0.46, "structure_is_from": "the Materials Project"}, {"formula": "Ta5Si3", "space_group": "I4/mcm", "share_of_atoms": 0.127, "formation_energy_eV_per_atom": -0.669, "structure_is_from": "the Materials Project"}], "energy_above_that_mixture_meV_per_atom": 69}, "notes_on_the_results": {"notes": ["Another structure of this formula, one from the Materials Project in space group P3_212, lies 29 meV per atom above the crystal.", "No lower state came from starting with parallel spins.", "Its electrons could fill whole bands, but these overlap the next by at least 1.65 eV."]}, "run_times": {"relaxation_and_ground_state": ["The learned potential PET-MAD, first guess at the structure, which DFT may not use (6 atoms): 23 s on 4 vCPUs (Intel Xeon).", "r²SCAN single point, 5 runs (6 atoms): from 7 s (96 k-points, spin-polarised) to 13 s (10×10×10 k-mesh) on 4 vCPUs (AMD EPYC), summing to 47 s.", "r²SCAN relaxation (6 atoms, 432 k-points, 6 steps): 15 s on 4 vCPUs (AMD EPYC).", "r²SCAN relaxation (6 atoms, 10×10×10 k-mesh, 4 steps): 13 s on 16 vCPUs (AMD EPYC).", "r²SCAN single point with band energies (6 atoms, 8×8×8 k-mesh, bands at 365 k-points): 7 s on 16 vCPUs (AMD EPYC).", "r²SCAN single point with density of states (6 atoms, 6×6×6 k-mesh, 12×12×12 k-mesh for the density of states): 12 s on 4 vCPUs (AMD EPYC).", "r²SCAN+SOC single point with density of states (6 atoms, 6×6×6 k-mesh, 12×12×12 k-mesh for the density of states): 14 s on 16 vCPUs (AMD EPYC).", "Together these used 16 vCPU-minutes."]}}